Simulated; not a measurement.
{"material": "BaTiO₃/KNbO₃ on DyScO₃(001)", "family": "junctions of perovskite oxides", "design": {"substrate": "DyScO3", "face": "001", "first": "BaTiO3", "second": "KNbO3"}, "junction": "BaTiO₃/KNbO₃ on DyScO₃(001)", "structure": "perovskite", "substrate": "DyScO₃", "face": "(001)", "method": {"program": "dft", "version": "0.2.0 for most permittivities and relaxations of superlattices", "settings": "PAW at 520 eV. Each layer is relaxed in r²SCAN as a strained bulk crystal. Its band edges are those of a dielectric-dependent hybrid, which is PBE0 with its share of exact exchange set once to the inverse of the layer's electronic permittivity in r²SCAN. r²SCAN adds the shifts from a finer k-mesh and from spin–orbit coupling. The potentials at the atoms of an r²SCAN superlattice line up the two layers, whose middles are held while the interfaces relax, and the barriers are the mean of its two interfaces'."}, "check_against_measurements": {"summary": "The barrier for holes was compared with five measured junctions (Schafranek et al., 2011; Treske et al., 2015; Baniecki et al., 2017; Kim et al., 2019; Hoffmann et al., 2026), which are too few for a verdict. Two of the five are photoemission values that their authors think 0.3 and 0.4 eV too small, and two more junctions were left out since laboratories disagree. Its mean error was 0.58 eV in a value, more than the measured values' mean size of 0.34 eV, and 0.43 eV in a change between two junctions, which beats predicting no change (0.73 eV) only through one of the five. Two barriers calculated as 1.1 eV were measured as 0.16 and 0.30 eV, and one calculated as −0.54 eV as 0.15 eV. HSE06, which hadn't been chosen beforehand, did better on the same five, with 0.37 eV in a value and 0.16 eV in a change. The barrier for electrons did worse than predicting no change, with a mean error of 1.2 eV on six junctions, whose values were derived from valence offsets and gaps, or from tunnelling fits that their authors call underestimates (Kim et al., 2017 and 2019; Cho et al., 2021). Alloys and the gaps are unchecked.", "properties": {"barrier for holes": {"bar": "missed, with too few cases, an error in a change of 0.43 eV, against a bar of 0.35 and 0.73 for predicting no change, and an error in a value of 0.58 eV, against a bar of 0.17", "least_change_taken_as_resolved": "0.75 eV"}}, "failed": {"barrier for electrons": "an error in a change of 0.83 eV, against a bar of 0.13 and 0.27 for predicting no change"}}, "warnings": "An alloy is one small ordered cell, the interfaces are undoped, and the atoms don't vibrate. Whether a layer could be grown, or would relax its strain, separate or take another structure, is untested. Each bulk layer keeps a centre of inversion, so a ferroelectric is calculated unpolarised. The superlattice's free planes can polarise. In five junctions with a titanate, barring their moves in the plane changed the r²SCAN line-up by up to 0.05 eV. Relaxed in the DFT code's r²SCAN, eleven alloys' lattice constants lay from 0.1% below to 0.8% above the interpolated ones, so an alloy's strains can be out by that much. Two B cations in equal amounts are in rock-salt order, whose gap may be far from a random alloy's. The layers share an AO plane at one interface and a BO₂ plane at the other, and the barriers are the mean of the two. Those planes leave no charge even where the cations' valences differ, so any electron gas is left out.", "definitions": "The barrier for electrons is the second layer's conduction edge less the first's, and that for holes is the first's valence edge less the second's. Of the four methods, the last is the result, and the only one that the check against measurements speaks of. The substrate only sets the lattice in the plane. Strain is positive under tension, against a lattice that in an alloy is interpolated linearly between calculated ones.", "barriers_from_the_first_layer_into_the_second_eV": {"r²SCAN": {"electrons": -0.392, "holes": 0.214}, "HSE06": {"electrons": -0.55, "holes": 0.199}, "dielectric-dependent hybrid": {"electrons": -0.468, "holes": 0.26}, "that hybrid with spin–orbit coupling": {"electrons": -0.496, "holes": 0.254}}, "calculated_alignment": "staggered (type II)", "layers": [{"material": "BaTiO₃", "is_an_ordered_model_of_an_alloy": false, "strains_along_the_cell_vectors_in_the_plane_percent": [-1.45, -1.45], "principal_strains_in_the_plane_percent": [-1.45, -1.45], "strain_along_the_growth_percent": 1.09, "mean_bonds_A": {"Ti–O": 1.985}, "mean_B_O_B_angles_degrees": {"in the plane": 180.0, "across the plane": 180.0}, "electronic_permittivity_r2scan": 6.02, "share_of_exact_exchange": 0.166, "orbitals_of_the_edges_r2scan": {"valence": {"O 2p": 1.0}, "conduction": {"Ti 3d": 1.0}}, "gap_eV": {"r²SCAN": 2.164, "HSE06": 3.224, "dielectric-dependent hybrid": 3.209, "that hybrid with spin–orbit coupling": 3.198}, "structure_before_relaxing_A": {"symbols": ["O", "O", "O", "O", "O", "O", "O", "O", "O", "O", "O", "O", "Ti", "Ti", "Ti", "Ti", "Ba", "Ba", "Ba", "Ba"], "cell": [[5.567, 0.0, 0.0], [0.0, 5.567, 0.0], [0.0, 0.0, 8.05839]], "positions": [[1.252575, 1.530925, -0.201482], [4.036075, 1.252575, 0.201482], [1.530925, 4.314425, -0.201482], [4.314425, 4.036075, 0.201482], [0.278319, 0.0, 2.014597], [2.505181, 2.7835, 2.014597], [1.252575, 1.530925, 4.230677], [4.036075, 1.252575, 3.827713], [1.530925, 4.314425, 4.230677], [4.314425, 4.036075, 3.827713], [-0.278319, 0.0, 6.043792], [3.061819, 2.7835, 6.043792], [0.0, 0.0, 0.0], [2.7835, 2.7835, 0.0], [0.0, 0.0, 4.029195], [2.7835, 2.7835, 4.029195], [2.7835, 0.0, 2.014597], [0.0, 2.7835, 2.014597], [2.7835, 0.0, 6.043792], [0.0, 2.7835, 6.043792]]}, "structure_after_relaxing_A": {"symbols": ["O", "O", "O", "O", "O", "O", "O", "O", "O", "O", "O", "O", "Ti", "Ti", "Ti", "Ti", "Ba", "Ba", "Ba", "Ba"], "cell": [[5.567, 0.0, 0.0], [0.0, 5.567, 0.0], [0.0, 0.0, 8.074973]], "positions": [[1.391742, 1.391782, 8.074937], [4.175242, 1.391718, 3.6e-05], [1.391758, 4.175282, 8.074937], [4.175258, 4.175218, 3.6e-05], [3e-06, 4e-06, 2.018743], [2.783497, 2.783504, 2.018743], [1.391742, 1.391782, 4.037522], [4.175242, 1.391718, 4.037451], [1.391758, 4.175282, 4.037522], [4.175258, 4.175218, 4.037451], [5.566997, -4e-06, 6.056229], [2.783503, 2.783496, 6.056229], [0.0, 0.0, 0.0], [2.7835, 2.7835, 0.0], [0.0, 0.0, 4.037486], [2.7835, 2.7835, 4.037486], [2.78347, -1e-06, 2.018743], [3e-05, 2.783499, 2.018743], [2.78353, 1e-06, 6.056229], [-3e-05, 2.783501, 6.056229]]}}, {"material": "KNbO₃", "is_an_ordered_model_of_an_alloy": false, "strains_along_the_cell_vectors_in_the_plane_percent": [-1.5, -1.5], "principal_strains_in_the_plane_percent": [-1.5, -1.5], "strain_along_the_growth_percent": 0.59, "mean_bonds_A": {"Nb–O": 1.982}, "mean_B_O_B_angles_degrees": {"in the plane": 179.9, "across the plane": 179.9}, "electronic_permittivity_r2scan": 5.66, "share_of_exact_exchange": 0.177, "orbitals_of_the_edges_r2scan": {"valence": {"O 2p": 1.0}, "conduction": {"Nb 4d": 1.0}}, "gap_eV": {"r²SCAN": 1.985, "HSE06": 2.874, "dielectric-dependent hybrid": 3.001, "that hybrid with spin–orbit coupling": 2.956}, "structure_before_relaxing_A": {"symbols": ["O", "O", "O", "O", "O", "O", "O", "O", "O", "O", "O", "O", "Nb", "Nb", "Nb", "Nb", "K", "K", "K", "K"], "cell": [[5.567, 0.0, 0.0], [0.0, 5.567, 0.0], [0.0, 0.0, 8.064994]], "positions": [[1.252575, 1.530925, -0.201653], [4.036075, 1.252575, 0.201653], [1.530925, 4.314425, -0.201653], [4.314425, 4.036075, 0.201653], [0.27831, 0.0, 2.016248], [2.50519, 2.7835, 2.016248], [1.252575, 1.530925, 4.23415], [4.036075, 1.252575, 3.830843], [1.530925, 4.314425, 4.23415], [4.314425, 4.036075, 3.830843], [-0.27831, 0.0, 6.048745], [3.06181, 2.7835, 6.048745], [0.0, 0.0, 0.0], [2.7835, 2.7835, 0.0], [0.0, 0.0, 4.032497], [2.7835, 2.7835, 4.032497], [2.7835, 0.0, 2.016248], [0.0, 2.7835, 2.016248], [2.7835, 0.0, 6.048745], [0.0, 2.7835, 6.048745]]}, "structure_after_relaxing_A": {"symbols": ["O", "O", "O", "O", "O", "O", "O", "O", "O", "O", "O", "O", "Nb", "Nb", "Nb", "Nb", "K", "K", "K", "K"], "cell": [[5.567, 0.0, 0.0], [0.0, 5.567, 0.0], [0.0, 0.0, 8.039126]], "positions": [[1.390436, 1.39305, 8.038297], [4.173936, 1.39045, 0.000829], [1.393064, 4.17655, 8.038297], [4.176564, 4.17395, 0.000829], [0.000882, 0.000105, 2.009781], [2.782618, 2.783605, 2.009781], [1.390436, 1.39305, 4.020391], [4.173936, 1.39045, 4.018734], [1.393064, 4.17655, 4.020391], [4.176564, 4.17395, 4.018734], [5.566118, -0.000105, 6.029344], [2.784382, 2.783395, 6.029344], [0.0, -0.0, -0.0], [2.7835, 2.7835, -0.0], [0.0, -0.0, 4.019563], [2.7835, 2.7835, 4.019563], [2.783458, -8e-05, 2.009781], [4.2e-05, 2.78342, 2.009781], [2.783542, 8e-05, 6.029344], [-4.2e-05, 2.78358, 6.029344]]}}], "superlattice": {"thicknesses_A": {"BaTiO₃": 22.2, "KNbO₃": 26.1}, "atoms_held": [1, 3, 6, 8, 11, 14, 17, 20, 23, 26, 29, 31, 34, 36, 39, 42, 45, 48, 51, 53, 56, 59, 63, 66, 70, 73, 76, 79, 82, 85, 89, 92, 95, 98, 102, 105, 108, 111, 115, 118], "structure_before_relaxing_A": {"symbols": ["O", "O", "O", "O", "O", "O", "O", "O", "O", "O", "O", "O", "O", "O", "O", "O", "O", "O", "O", "O", "O", "O", "O", "O", "O", "O", "O", "O", "O", "O", "O", "O", "O", "Ti", "Ti", "Ti", "Ti", "Ti", "Ti", "Ti", "Ti", "Ti", "Ti", "Ti", "Ba", "Ba", "Ba", "Ba", "Ba", "Ba", "Ba", "Ba", "Ba", "Ba", "Ba", "O", "O", "O", "O", "O", "O", "O", "O", "O", "O", "O", "O", "O", "O", "O", "O", "O", "O", "O", "O", "O", "O", "O", "O", "O", "O", "O", "O", "O", "O", "O", "O", "O", "O", "O", "O", "O", "O", "O", "Nb", "Nb", "Nb", "Nb", "Nb", "Nb", "Nb", "Nb", "Nb", "Nb", "Nb", "Nb", "Nb", "K", "K", "K", "K", "K", "K", "K", "K", "K", "K", "K", "K", "K"], "cell": [[5.567, 0.0, 0.0], [0.0, 5.567, 0.0], [0.0, 0.0, 48.333335]], "positions": [[1.391742, 1.391782, 48.3333], [1.391742, 1.391782, 8.074937], [1.391742, 1.391782, 16.14991], [4.175242, 1.391718, 8.075009], [4.175242, 1.391718, 16.149982], [1.391758, 4.175282, 48.3333], [1.391758, 4.175282, 8.074937], [1.391758, 4.175282, 16.14991], [4.175258, 4.175218, 8.075009], [4.175258, 4.175218, 16.149982], [3e-06, 4e-06, 2.018743], [3e-06, 4e-06, 10.093716], [3e-06, 4e-06, 18.168689], [2.783497, 2.783504, 2.018743], [2.783497, 2.783504, 10.093716], [2.783497, 2.783504, 18.168689], [1.391742, 1.391782, 4.037522], [1.391742, 1.391782, 12.112495], [1.391742, 1.391782, 20.187468], [4.175242, 1.391718, 4.037451], [4.175242, 1.391718, 12.112424], [4.175242, 1.391718, 20.187397], [1.391758, 4.175282, 4.037522], [1.391758, 4.175282, 12.112495], [1.391758, 4.175282, 20.187468], [4.175258, 4.175218, 4.037451], [4.175258, 4.175218, 12.112424], [4.175258, 4.175218, 20.187397], [5.566997, 5.566996, 6.056229], [5.566997, 5.566996, 14.131202], [2.783503, 2.783496, 6.056229], [2.783503, 2.783496, 14.131202], [2.783503, 2.783496, 22.206175], [0.0, -0.0, 0.0], [0.0, -0.0, 8.074973], [0.0, -0.0, 16.149946], [2.7835, 2.7835, 8.074973], [2.7835, 2.7835, 16.149946], [0.0, -0.0, 4.037486], [0.0, -0.0, 12.112459], [0.0, -0.0, 20.187432], [2.7835, 2.7835, 4.037486], [2.7835, 2.7835, 12.112459], [2.7835, 2.7835, 20.187432], [2.78347, 5.566999, 2.018743], [2.78347, 5.566999, 10.093716], [2.78347, 5.566999, 18.168689], [3e-05, 2.783499, 2.018743], [3e-05, 2.783499, 10.093716], [3e-05, 2.783499, 18.168689], [2.78353, 1e-06, 6.056229], [2.78353, 1e-06, 14.131202], [5.56697, 2.783501, 6.056229], [5.56697, 2.783501, 14.131202], [5.56697, 2.783501, 22.206175], [1.390436, 1.39305, 24.215129], [1.390436, 1.39305, 32.254255], [1.390436, 1.39305, 40.293381], [4.173936, 1.39045, 24.216787], [4.173936, 1.39045, 32.255913], [4.173936, 1.39045, 40.295039], [4.173936, 1.39045, 0.000829], [1.393064, 4.17655, 24.215129], [1.393064, 4.17655, 32.254255], [1.393064, 4.17655, 40.293381], [4.176564, 4.17395, 24.216787], [4.176564, 4.17395, 32.255913], [4.176564, 4.17395, 40.295039], [4.176564, 4.17395, 0.000829], [0.000882, 0.000105, 26.225739], [0.000882, 0.000105, 34.264865], [0.000882, 0.000105, 42.303991], [2.782618, 2.783605, 26.225739], [2.782618, 2.783605, 34.264865], [2.782618, 2.783605, 42.303991], [1.390436, 1.39305, 28.236349], [1.390436, 1.39305, 36.275475], [1.390436, 1.39305, 44.314601], [4.173936, 1.39045, 28.234692], [4.173936, 1.39045, 36.273818], [4.173936, 1.39045, 44.312944], [1.393064, 4.17655, 28.236349], [1.393064, 4.17655, 36.275475], [1.393064, 4.17655, 44.314601], [4.176564, 4.17395, 28.234692], [4.176564, 4.17395, 36.273818], [4.176564, 4.17395, 44.312944], [5.566118, 5.566895, 22.206176], [5.566118, 5.566895, 30.245302], [5.566118, 5.566895, 38.284428], [5.566118, 5.566895, 46.323554], [2.784382, 2.783395, 30.245302], [2.784382, 2.783395, 38.284428], [2.784382, 2.783395, 46.323554], [0.0, 0.0, 24.215958], [0.0, 0.0, 32.255084], [0.0, 0.0, 40.29421], [2.7835, 2.7835, 24.215958], [2.7835, 2.7835, 32.255084], [2.7835, 2.7835, 40.29421], [2.7835, 2.7835, 0.0], [0.0, 0.0, 28.235521], [0.0, 0.0, 36.274647], [0.0, 0.0, 44.313773], [2.7835, 2.7835, 28.235521], [2.7835, 2.7835, 36.274647], [2.7835, 2.7835, 44.313773], [2.783458, 5.56692, 26.225739], [2.783458, 5.56692, 34.264865], [2.783458, 5.56692, 42.303991], [4.2e-05, 2.78342, 26.225739], [4.2e-05, 2.78342, 34.264865], [4.2e-05, 2.78342, 42.303991], [2.783542, 8e-05, 22.206176], [2.783542, 8e-05, 30.245302], [2.783542, 8e-05, 38.284428], [2.783542, 8e-05, 46.323554], [5.566958, 2.78358, 30.245302], [5.566958, 2.78358, 38.284428], [5.566958, 2.78358, 46.323554]]}, "structure_after_relaxing_A": {"symbols": ["O", "O", "O", "O", "O", "O", "O", "O", "O", "O", "O", "O", "O", "O", "O", "O", "O", "O", "O", "O", "O", "O", "O", "O", "O", "O", "O", "O", "O", "O", "O", "O", "O", "Ti", "Ti", "Ti", "Ti", "Ti", "Ti", "Ti", "Ti", "Ti", "Ti", "Ti", "Ba", "Ba", "Ba", "Ba", "Ba", "Ba", "Ba", "Ba", "Ba", "Ba", "Ba", "O", "O", "O", "O", "O", "O", "O", "O", "O", "O", "O", "O", "O", "O", "O", "O", "O", "O", "O", "O", "O", "O", "O", "O", "O", "O", "O", "O", "O", "O", "O", "O", "O", "O", "O", "O", "O", "O", "O", "Nb", "Nb", "Nb", "Nb", "Nb", "Nb", "Nb", "Nb", "Nb", "Nb", "Nb", "Nb", "Nb", "K", "K", "K", "K", "K", "K", "K", "K", "K", "K", "K", "K", "K"], "cell": [[5.567, 0.0, 0.0], [0.0, 5.567, 0.0], [0.0, 0.0, 48.333335]], "positions": [[1.382288, 1.379474, 48.337151], [1.391742, 1.391782, 8.074937], [1.396666, 1.428617, 16.147756], [4.175242, 1.391718, 8.075009], [4.170215, 1.428743, 16.147885], [1.381452, 4.184398, 48.337752], [1.391758, 4.175282, 8.074937], [1.384411, 4.216297, 16.148001], [4.175258, 4.175218, 8.075009], [4.182259, 4.216354, 16.147973], [5.2e-05, 0.007167, 2.098698], [3e-06, 4e-06, 10.093716], [8.7e-05, -0.001891, 18.178678], [2.783716, 2.787345, 1.968105], [2.783497, 2.783504, 10.093716], [2.783351, 2.782928, 18.16246], [1.405425, 1.430201, 4.045899], [1.391742, 1.391782, 12.112495], [1.371584, 1.354715, 20.179], [4.161176, 1.430267, 4.045943], [4.175242, 1.391718, 12.112424], [4.195433, 1.354787, 20.178938], [1.395309, 4.195901, 4.046115], [1.391758, 4.175282, 12.112495], [1.394499, 4.119509, 20.175217], [4.171261, 4.195826, 4.046114], [4.175258, 4.175218, 12.112424], [4.172603, 4.119494, 20.175258], [5.566931, 5.572988, 6.106361], [5.566997, 5.566996, 14.131202], [2.783502, 2.788111, 6.051833], [2.783503, 2.783496, 14.131202], [2.783435, 2.776335, 22.238363], [-0.001755, 0.001321, -0.176762], [0.0, 0.0, 8.074973], [0.000232, -0.056858, 16.124727], [2.7835, 2.7835, 8.074973], [2.783624, 2.725601, 16.147271], [0.00044, -0.050312, 3.978414], [0.0, 0.0, 12.112459], [0.000194, 0.083523, 20.138822], [2.78391, 2.738017, 4.109697], [2.7835, 2.7835, 12.112459], [2.783482, 2.868329, 20.172168], [2.783494, 5.561526, 2.029669], [2.78347, 5.566999, 10.093716], [2.78366, 5.574835, 18.185508], [-0.000129, 2.774936, 2.029177], [3e-05, 2.783499, 10.093716], [-3.4e-05, 2.789951, 18.157764], [2.783596, -0.007219, 6.066636], [2.78353, 1e-06, 14.131202], [5.5671, 2.778095, 6.066528], [5.56697, 2.783501, 14.131202], [5.566984, 2.792406, 22.12069], [1.380229, 1.403688, 24.226715], [1.390436, 1.39305, 32.254255], [1.389231, 1.390557, 40.28803], [4.186103, 1.403416, 24.226739], [4.173936, 1.39045, 32.255913], [4.177358, 1.390452, 40.288688], [4.18638, 1.379524, 0.003853], [1.383122, 4.166529, 24.227252], [1.393064, 4.17655, 32.254255], [1.389707, 4.177887, 40.288021], [4.183251, 4.166751, 24.227318], [4.176564, 4.17395, 32.255913], [4.176666, 4.178207, 40.288685], [4.187181, 4.18438, 0.004485], [1.6e-05, -0.000733, 26.246364], [0.000882, 0.000105, 34.264865], [3.4e-05, 0.000112, 42.298279], [2.783302, 2.782021, 26.236266], [2.782618, 2.783605, 34.264865], [2.783115, 2.78364, 42.282686], [1.392981, 1.391638, 28.248383], [1.390436, 1.39305, 36.275475], [1.39043, 1.390952, 44.294635], [4.174242, 1.391838, 28.247978], [4.173936, 1.39045, 36.273818], [4.174739, 1.390214, 44.294433], [1.392867, 4.173947, 28.248174], [1.393064, 4.17655, 36.275475], [1.389971, 4.17507, 44.2947], [4.174115, 4.17398, 28.247736], [4.176564, 4.17395, 36.273818], [4.175287, 4.175718, 44.29451], [5.566925, 5.558561, 22.249979], [5.56642, 5.566587, 30.257776], [5.566118, 5.566895, 38.284428], [5.566785, 5.567044, 46.311217], [2.784074, 2.783172, 30.254264], [2.784382, 2.783395, 38.284428], [2.783583, 2.783465, 46.28479], [0.000352, -0.001049, 24.202403], [0.0, 0.0, 32.255084], [0.000575, -0.001594, 40.264107], [2.783834, 2.78177, 24.222863], [2.7835, 2.7835, 32.255084], [2.784181, 2.781869, 40.293469], [2.782203, 2.784455, -0.038993], [-0.000352, -0.000735, 28.231297], [0.0, 0.0, 36.274647], [0.002188, 0.00209, 44.262834], [2.783224, 2.782681, 28.245384], [2.7835, 2.7835, 36.274647], [2.785713, 2.785599, 44.306283], [2.783483, 5.565953, 26.24002], [2.783458, 5.56692, 34.264865], [2.783975, 5.567138, 42.288899], [-2.8e-05, 2.782795, 26.254226], [4.2e-05, 2.78342, 34.264865], [0.000467, 2.783707, 42.288866], [2.783517, 0.010924, 22.129317], [2.783395, -0.000365, 30.250016], [2.783542, 8e-05, 38.284428], [2.783423, 0.000635, 46.31446], [5.566957, 2.783154, 30.250547], [5.566958, 2.78358, 38.284428], [5.567123, 2.784208, 46.314391]]}}, "run_times": ["r²SCAN relaxation of a strained layer in the DFT code, 4 runs (20 atoms): 15 to 29 s each on 16 vCPUs (AMD EPYC).", "r²SCAN bands and permittivity of a strained layer in the DFT code, 2 runs (20 atoms): 41 to 97 s each on 16 vCPUs (AMD EPYC).", "r²SCAN, HSE06, dielectric-dependent hybrid and spin–orbit levels of a strained layer in the DFT code, 2 runs (20 atoms): 114 to 307 s each on 16 vCPUs (AMD EPYC, Intel Xeon).", "r²SCAN relaxation of the superlattice (120 atoms): 580 s on 16 vCPUs (AMD EPYC)."]}